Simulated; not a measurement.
{"formula": "Bi3In5S12", "space_group": "C2/m", "property": "surface energy and band edges", "of": {"face": "(2 0 -1)", "termination": "half a plane of In, with 2 S at 0.41 Å beneath it as cut"}, "method": {"name": "r²SCAN on a slab, with HSE06 for the band edges that are marked so", "program": "dft", "known_error": "In our tests on ten faces, ionisation energies were on average 0.4 eV off in HSE06 and 0.8 in r²SCAN, and up to 1.1 and 1.7 too low (MgO), and seven faces' affinities 0.3 and 0.4 eV off on average, and up to 0.9 and 1.2; the surface energy is untested."}, "notes": ["The band edges are the crystal's own, and leave out the face's states in the gap.", "The cut leaves half of one plane on each side, and a face that ends in a whole plane can have very different values.", "The cut breaks 8.2 In–S (2.52 to 2.71 Å) and 4.7 Bi–S (2.75 to 2.80 Å) bonds per nm², for the two new faces together.", "The slab is bare and stoichiometric. A learned potential (PET-OMat) chose its cut and starting positions, from which r²SCAN relaxed it, with its middle held. A reconstruction may have been missed.", "The remaining notes are on the crystal's structure and ground state.", "With spin–orbit coupling a gap in r²SCAN is usually too narrow, so it needn't be nearer the real one than the gap without."], "caution": "Some of these results are doubtful; see the notes after them.", "structure": {"cell": {"a": 33.423, "b": 3.892, "c": 14.464, "beta": 90.36}, "sites": [["Bi", "4i", 0.1344, 0, 0.4855], ["Bi", "4i", 0.3228, 0, 0.7699], ["Bi", "4i", 0.447, 0, 0.2902], ["In", "2a", 0, 0, 0], ["In", "2c", 0, 0, 0.5], ["In", "4i", 0.0698, 0, 0.22], ["In", "4i", 0.2179, 0, 0.9161], ["In", "4i", 0.3264, 0, 0.2799], ["In", "4i", 0.4022, 0, 0.0059], ["S", "4i", 0.0057, 0, 0.3187], ["S", "4i", 0.0621, 0, 0.9013], ["S", "4i", 0.1144, 0, 0.6816], ["S", "4i", 0.1251, 0, 0.1028], ["S", "4i", 0.193, 0, 0.3482], ["S", "4i", 0.2217, 0, 0.7372], ["S", "4i", 0.2277, 0, 0.0902], ["S", "4i", 0.3185, 0, 0.4591], ["S", "4i", 0.3376, 0, 0.1016], ["S", "4i", 0.397, 0, 0.6897], ["S", "4i", 0.4472, 0, 0.4729], ["S", "4i", 0.4661, 0, 0.8947]], "relaxed_in": "r²SCAN", "starting_structure": "a calculated one from the Materials Project", "slab": {"atoms": 160, "thickness_A": 21.9, "surface_cell": {"a": 7.78, "b": 22.12, "gamma": 85.0}}}, "values": {"surface_energy_J_per_m2": 0.42, "ionisation_energy_eV": 6.8, "electron_affinity_eV": 5.15, "ionisation_energy_hse06_eV": 7.13, "electron_affinity_hse06_eV": 5.04, "gap_at_face_eV": 1.17, "filled_surface_states_above_valence_top_eV": 0.47, "tensile_surface_stress_averaged_over_directions_N_per_m": 0.4, "outer_atoms_move_out_from_slab_middle_A": {"In": -0.49}}, "ground_state": {"method": "r²SCAN", "program": "dft", "energy_above_hull_meV_per_atom": 10, "magnetic_order": "none"}, "notes_on_the_results": {"notes": ["Relaxing moves S atoms by up to 2.6 Å, so the values are of a face that has rearranged, and may no longer end as it was cut.", "The values leave out spin–orbit coupling, which takes the crystal's gap from 1.65 to 1.53 eV, and can move both band edges.", "Another cut of this face, which the learned potential puts about as low or lower, wasn't calculated to the end or failed a check.", "The remaining notes are on the crystal's structure and ground state.", "The ground state's band edges weren't searched for again with spin–orbit coupling, so its gap with that may be too wide.", "Spin–orbit coupling narrows the gap in r²SCAN little, if at all. In our tests on such compounds of Pb, Bi or Po, that gap was typically 20 to 30% narrower than HSE06's, which may itself be too wide."]}, "run_times": {"this_property": ["The learned potential PET-OMat, first guess at the structure, which DFT may not use (40 atoms): 9 s on 4 vCPUs (AMD EPYC).", "The learned potential PET-OMat, screening and relaxations of candidate slabs, 4 runs (at most 128 atoms): from 98 s (1 face) to 7.9 min (12 faces) on 16 vCPUs (AMD EPYC), summing to 17 min.", "r²SCAN relaxation in a fixed cell, 6 runs (cell with vacuum): from 26 s (40 atoms, 10 k-points, 6 steps) to 2.5 min (160 atoms, 3 k-points, 9 steps) on 16 vCPUs, summing to 8.2 min.", "r²SCAN single point, 22 runs: from 17 s (40 atoms, 18 k-points) to 13 min (160 atoms, 21 k-points, cell with vacuum) on 16 vCPUs (AMD EPYC), summing to 43 min.", "r²SCAN single point (40 atoms, 4 k-points, cell with vacuum): 21 s on 4 vCPUs (AMD EPYC).", "r²SCAN single point with band energies, 4 runs: from 19 s (40 atoms, 20 k-points, bands at 1 k-point) to 3.8 min (160 atoms, 3 k-points, bands at 11 k-points, cell with vacuum) on 16 vCPUs (AMD EPYC), summing to 9.4 min.", "HSE06 single point with band energies (40 atoms, 10 k-points, bands at 4 k-points): 73 s on 32 vCPUs (AMD EPYC).", "HSE06 single point (40 atoms, 4 k-points, cell with vacuum): 8.0 min on 16 vCPUs (AMD EPYC).", "HSE06 single point (80 atoms, 2 k-points, cell with vacuum): 1.9 h on 32 vCPUs (Intel Xeon).", "HSE06 single point, unfinished (80 atoms, 5 k-points, cell with vacuum): 5.0 h on 32 vCPUs (Intel Xeon).", "Together these used 245 vCPU-hours.", "These runs were for 6 cuts of its faces together."]}}